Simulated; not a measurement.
{"fragment": "SiI3N(C(CH3)(NCH(CH3)2))(CH(CH3)2)", "formula": "SiC8H17N2I3", "face": "CoSi₂(111)", "about": "Part of a network of reactions for the thermal atomic layer deposition of CoSi2 on itself. The slab was cut from the crystal at rev-vdW-DF2's lattice (a = 5.349 Å), and is 10.7 Å thick, with its lowest 50% of atoms held and Si outermost. In rev-vdW-DF2 it had the lowest surface energy of 18 endings of 9 low-index faces that aren't polar, each in its smallest cell, at chemical potentials midway between those of the film's equilibria with its two neighbouring solids. In rev-vdW-DF2's tests of this slab with Cl, CO and an adatom, a finer k-mesh than the energies' moved an energy of adsorption by up to 0.02 eV (1.6%), a wider cell (where the site was the same) by 0.01 eV (1.2%), and more held layers by 0.09 eV (7.5%), where the percentages are of those energies' mean size.", "method": "Plane-wave PAW DFT. rev-vdW-DF2 made the structures and vibrations, from starts that learned potentials proposed, and r²SCAN+rVV10, optB88-vdW and RPBE are single points on those structures. optB88-vdW is close kin to rev-vdW-DF2, so their agreement shows little, and RPBE has no dispersion, so it binds large fragments too weakly. A star marks what is adsorbed. Each fragment is alone in its cell on a clean face, where a film that grows is crowded and rough. Energies are electronic, with no zero-point energy unless they say so. The slab is Co48Si96, with its lowest 72 atoms held, in a cell of 1.49 nm² by 32.5 Å, with a dipole correction. Its k-mesh is 2×2 shifted for structures and 3×3 shifted for energies, which are extrapolated from a Gaussian smearing of 0.2 eV. Each energy had a search for lower electronic states. rev-vdW-DF2's also tested for a magnet, and the other methods have spin only where it found one. Free molecules and solids were relaxed in rev-vdW-DF2 too, in cells and meshes of their own, and each method has one cutoff for them and the slab. Atoms count as bonded within 1.22 times the sum of their covalent radii plus 0.1 Å, and hollows of different stacking aren't told apart. Wavenumbers are with the slab held still, so by the reduced mass the stretch of a bond to one of its atoms is too low, by up to about half where that atom is much the lighter.", "search": "The learned potential PET-MAD relaxed 112 starts, which were made by bringing the free molecule down onto the face, so a form that lies behind a barrier isn't among them. It then tried 96 changes to the lowest. Another learned potential relaxed 144 more starts. DFT relaxed 4 of the proposed structures.", "known_errors": ["Against 9 binding energies of H, O and small molecules on Ru, Rh and Ir, derived from measurements, the mean absolute error was 0.33 eV (29% of the mean size) in rev-vdW-DF2, 0.49 (43%) in r²SCAN+rVV10, 0.33 (29%) in optB88-vdW and 0.29 (25%) in RPBE. In rev-vdW-DF2, all of them were too strong. RPBE's error is mostly that of NH₃ and two alkanes, which it binds too weakly or not at all. In rev-vdW-DF2, 7 differences between them of over 0.2 eV (0.61 on average) were 25% off, and 100% had the right sign. So rev-vdW-DF2 missed our pass mark (0.2 eV and 25%, with differences under 50% off and 85% right in sign). Trends between faces are barely tested. No measured case had a halogen, a precursor or a large ligand, or was on Mo or a compound.", "A random 75 early fragments were searched again, about three times as hard and from another seed. In rev-vdW-DF2 that found a state over 0.1 eV lower (3% of a mean formation energy) in 6 of them, by at most 0.8 eV. The larger ones among them had had about 50 to 65 starts on PET-MAD, where later ones have 112."], "in_rev-vdW-DF2": {"bonded": "I to 1 Si", "bonds_to_the_slab_Å": {"I30–Si(s)": [2.97]}, "own_bonds_Å": {"C1–C5": 1.5, "C5–N6": 1.27, "N6–C7": 1.46, "C7–C9": 1.53, "C7–C13": 1.53, "C5–N17": 1.46, "N17–C18": 1.5, "C18–C20": 1.53, "C18–C24": 1.52, "N17–Si28": 1.71, "Si28–I29": 2.47, "Si28–I30": 2.55, "Si28–I31": 2.46}, "bader_charge_e": 0.03, "bader_charges_e": {"C1": 0.03, "C5": 0.98, "N6": -1.12, "C7": 0.36, "C9": 0.02, "C13": 0.03, "N17": -1.46, "C18": 0.32, "C20": 0.02, "C24": 0.01, "Si28": 2.0, "I29": -0.43, "I30": -0.32, "I31": -0.45}, "work_function_eV": {"clean": 5.15, "with_it": 4.77}, "largest_move_of_a_slab_atom_Å": 0.04, "wavenumbers_cm-1": "10 11 20 26 30 31 39 58 60 76 79 88 93 107 110 127 131 143 154 175 192 219 222 251 261 277 297 335 358 365 404 434 452 471 481 579 599 632 818 844 888 901 910 916 930 932 964 1029 1039 1095 1097 1107 1120 1134 1156 1162 1283 1302 1308 1338 1342 1348 1351 1360 1369 1414 1421 1424 1427 1429 1433 1437 1447 1451 1456 1654 2866 2891 2936 2937 2941 2947 2952 3002 3006 3008 3010 3013 3014 3015 3019 3034 3056", "poses_and_their_eV_above_it_on_the_structures_mesh": [["I to 1 Si", 0.0], ["I to 1 Si", 0.02], ["N to 1 Si", 0.14]], "structure_Å": "C1 0.00 0.00 6.75; H2 0.00 1.08 6.54; H3 0.99 -0.25 7.14; H4 -0.77 -0.21 7.50; C5 -0.30 -0.77 5.49; N6 -1.46 -1.27 5.32; C7 -1.89 -1.96 4.12; H8 -1.12 -1.95 3.33; C9 -3.15 -1.26 3.60; H10 -2.95 -0.22 3.32; H11 -3.94 -1.27 4.36; H12 -3.52 -1.79 2.70; C13 -2.21 -3.42 4.49; H14 -3.01 -3.45 5.24; H15 -2.54 -3.97 3.59; H16 -1.33 -3.93 4.91; N17 0.80 -0.85 4.52; C18 1.08 0.38 3.69; H19 1.64 0.01 2.82; C20 1.95 1.42 4.41; H21 2.82 0.96 4.89; H22 1.38 1.97 5.16; H23 2.31 2.14 3.66; C24 -0.22 1.00 3.19; H25 -0.87 1.32 4.02; H26 0.02 1.89 2.58; H27 -0.78 0.30 2.55; Si28 1.81 -2.22 4.45; I29 4.10 -1.65 3.74; I30 1.13 -4.00 2.75; I31 1.79 -3.41 6.61; Si(s) 1.73 -3.17 -0.03"}, "run_times": ["a search for a fragment's poses with the learned potential PET-MAD (175 atoms): 2,680 s on 16 vCPUs (Intel Xeon).", "relaxations with a learned potential, and not DFT (175 atoms): 39 s on one shared H100.", "rev-vdW-DF2 relaxation of a slab, 5 runs (144 to 175 atoms): 66 to 2,790 s each on 16 vCPUs (AMD EPYC, Intel Xeon).", "rev-vdW-DF2 single point on a slab, with a search for lower electronic states, 2 runs (144 atoms): 60 to 1,270 s each on 16 vCPUs (AMD EPYC).", "r²SCAN+rVV10 single point on a slab, with a search for lower electronic states, 2 runs (144 to 175 atoms): 393 to 763 s each on 16 vCPUs (AMD EPYC, Intel Xeon).", "optB88-vdW single point on a slab, with a search for lower electronic states, 2 runs (144 to 175 atoms): 122 to 148 s each on 16 vCPUs (AMD EPYC, Intel Xeon).", "RPBE single point on a slab, with a search for lower electronic states, 2 runs (144 to 175 atoms): 76 to 95 s each on 16 vCPUs (AMD EPYC).", "a run of the DFT code that needed more memory (175 atoms): 838 s on 16 vCPUs (AMD EPYC).", "rev-vdW-DF2 single point on a slab, with a search for lower electronic states (175 atoms): 591 s on 32 vCPUs (AMD EPYC).", "rev-vdW-DF2 force constants of an adsorbate by finite differences in the DFT code, 6 runs (175 atoms): 1,025 to 5,783 s each on 16 vCPUs (AMD EPYC, Intel Xeon)."]}